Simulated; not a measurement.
{"formula": "Ca2Pt3GaAl4", "space_group": "P-4m2", "property": "optical response and colour of a metal", "method": {"name": "r²SCAN", "program": "dft", "known_error": "In our tests on 21 metals, its reflectance near 633 nm missed the measured one by 4 percentage points in the median, but by 19 to 28 in copper, TiN and AuAl₂, and in an earlier test by 38 in VN."}, "notes": ["The spectrum is that of independent particles, without local fields or spin–orbit coupling. The free electrons' damping isn't calculated, but taken as 0.1 eV. The transitions between bands are smeared by 0.1 eV, and their lifetimes, which would smooth peaks and dips, are left out.", "A reflectance is a flat surface's at normal incidence, and the colour is that of its mirror reflection in daylight. They and ε are means over polarisations. The film is free-standing and has that mean ε, and the sunlight is AM1.5G. The sphere is far smaller than the wavelength, and a value for a range is a mean over photon energy.", "The lowest plasmon is taken as the first energy at which ε₁ rises through zero with an ε₂ under 2, or under 5 if that zero is sharp. The strongest peak of energy loss can lie far higher. Over 8 eV ε₁ often grazes zero, so the plasmon can be many eV wide, and another zero could have counted. Its energy hasn't been tested against measurement."], "values": {"unscreened_plasma_energy_of_free_electrons_eV": 5.23, "least_unscreened_plasma_energy_over_polarisations_eV": 3.63, "polarisation_of_plasmon_and_onset": "across c", "lowest_plasmon_eV": 14.37, "interband_onset_eV": null, "reflectance_percent": {"450 nm": 64, "550 nm": 70, "633 nm": 69, "650 nm": 69}, "permittivity_at_633_nm": {"ε1": -13, "ε2": 18}, "interband_ε2": {"0.5 eV": 56, "0.75 eV": 43, "1 eV": 40, "1.25 eV": 30, "1.5 eV": 23, "2 eV": 17, "3 eV": 4.9, "5 eV": 6.4}, "plasmonic_quality_−ε1/ε2_at_633_nm": 0.73, "colour_CIELAB": {"L*": 87, "a*": -4, "b*": 5, "C*": 6}, "sunlight_absorbed_by_an_opaque_piece_percent": 30, "daylight_through_a_10_nm_film_percent": 28, "width_of_hyperbolic_range_eV": 0.0, "absorption_of_a_small_sphere_in_water_um2_per_um3": {"400 to 700 nm": 27, "700 to 1350 nm": 4.1}, "mean_interband_ε2_from_800_to_2500_nm": 37}, "structure": {"cell": {"a": 4.195, "c": 10.706}, "sites": [["Ca", "2g", 0, 0.5, 0.2496], ["Pt", "1a", 0, 0, 0], ["Pt", "2g", 0, 0.5, 0.6308], ["Ga", "1b", 0.5, 0.5, 0], ["Al", "1c", 0.5, 0.5, 0.5], ["Al", "1d", 0, 0, 0.5], ["Al", "2g", 0, 0.5, 0.8635]], "relaxed_in": "r²SCAN", "starting_structure": "a calculated one from the Alexandria database"}, "ground_state": {"method": "r²SCAN", "program": "dft", "energy_above_hull_meV_per_atom": 53, "magnetic_order": "none"}, "notes_on_the_results": {"notes": ["The free electrons' plasma energy is 5.23 eV (5.9 across c and 3.6 along c). The plasmon is given for light polarised across c, where the crystal conducts best. With the transitions between bands, the lowest plasmon lies at 14.37 eV, where that polarisation's ε₁ rises through zero and ε₂, with the free electrons' part, is 0.94.", "Up to 8 eV, the mean ε₂ of the transitions between bands has a local peak of 7.5 at 4.0 eV. For light polarised across c, the ε₂ of the transitions between bands is already over 1 at 0.3 eV, the lowest energy that is looked at, so no onset is given. A clear window, in which it stays under 1 just above the plasmon, is looked for only where the plasmon lies under 5 eV.", "Between 0.5 and 5 eV, a small sphere of it in water absorbs with its most prominent peak at 3.00 eV, where its cross-section for each volume is 62 μm² per μm³ and ε is −2.2 + 4.2i for the polarisation that absorbs most. The sphere's plasmon needs ε₁ near −3.5 and a small ε₂.", "From 3.17 eV to 4.06 eV, ε₁ is negative for one polarisation and positive for another. But to count as hyperbolic it has to be larger in size than ε₂ in both, and no such range is 0.05 eV wide. Within that stretch it comes nearest at 3.43 eV, where ε is −1.6 + 5.7i across c and 1.8 + 6.3i along c."]}, "run_times": {"this_property": ["r²SCAN single point with independent-particle optics (10 atoms, 324 k-points, 162-point k-mesh for the optics, 134 bands, k·p interpolation between the k-points): 2.0 min on 4 vCPUs (Intel Xeon)."]}}